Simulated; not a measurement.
{"formula": "K2PbHgF6", "space_group": "P4mm", "property": "effective masses", "method": {"name": "r²SCAN without spin–orbit coupling or phonons, as the bare bands' conductivity masses, averaged over each edge's carriers at 300 K", "program": "The DFT code and BoltzTraP2 26.3.1", "known_error": "In our tests against HSE06 with spin–orbit coupling, r²SCAN's mean masses were 8% off for the electrons of 12 semiconductors and 13% off for the holes of nine, which were mostly too light."}, "notes": ["A carrier's mass is the harmonic mean over directions.", "The distance to the next band is the least at one k-point, among the states within 0.1 eV of the edge.", "Spin–orbit coupling on its heavy atoms can change the masses markedly.", "The remaining notes are on the crystal's structure and ground state.", "Without spin–orbit coupling, the gap in r²SCAN of a halide of Tl or Pb is typically about 10% too narrow."], "structure": {"cell": {"a": 6.432, "c": 4.821}, "sites": [["K", "2c", 0.5, 0, 0], ["Pb", "1a", 0, 0, 0.4277], ["Hg", "1b", 0.5, 0.5, 0.3952], ["F", "1a", 0, 0, 0.9557], ["F", "1b", 0.5, 0.5, 0.8686], ["F", "4d", 0.2544, 0.2544, 0.3163]], "relaxed_in": "r²SCAN", "starting_structure": "a calculated one from the Alexandria database"}, "values": {"electron_mass_mₑ": 0.76, "electron_masses_by_direction_mₑ": {"in the ab plane": 0.71, "along c": 0.88}, "electron_density_of_states_mass_mₑ": 1.2, "effective_density_of_conduction_states_at_300_K_per_cm3": 3.2e+19, "conduction_bottom_at": "X", "distance_to_the_next_conduction_band_eV": 3.11, "hole_mass_mₑ": 0.94, "hole_masses_by_direction_mₑ": {"in the ab plane": 1.4, "along c": 0.56}, "hole_density_of_states_mass_mₑ": 1.0, "effective_density_of_valence_states_at_300_K_per_cm3": 2.5e+19, "valence_top_at": "A", "distance_to_the_next_valence_band_eV": 1.06}, "ground_state": {"method": "r²SCAN", "program": "dft", "energy_above_hull_meV_per_atom": 75, "magnetic_order": "none"}, "run_times": {"this_property": ["r²SCAN single point with band energies (10 atoms, 48 k-points, bands at 36 k-points): 14 s on 4 vCPUs (Intel Xeon).", "r²SCAN single point with band energies, 4 runs (10 atoms, 48 k-points): from 7 s (bands at 180 k-points) to 23 s (bands at 320 k-points) on 16 vCPUs (Intel Xeon), summing to 54 s.", "BoltzTraP2, band interpolation and Boltzmann transport (10 atoms, 2 bands, 428 irreducible k-points): 3 s on 4 vCPUs (Intel Xeon).", "Together these used 16 vCPU-minutes."]}}